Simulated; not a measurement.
{"film": "amorphous In–Ga–Zn oxide (In:Ga:Zn = 1:1:2)", "defect": "one added H", "method": "Plane-wave PAW DFT in VASP 6.6.1, with the potentials In_d, Ga_d_GW, Zn, O and H, at 450 eV, in a periodic amorphous cell of about 72 metal atoms, made self-consistent at the one k-point (¼, ¼, ¼). Each run begins with a rough one in PBEsol, which in a charged cell gives a BRMIX warning, as it starts from neutral atoms. Every run is a single point at a structure that r²SCAN relaxed in our DFT code, in a cell that a learned potential had quenched. A defect's structure is a minimum from a search about one site. It needn't be the lowest there, nor its charge the stable one. The cell has one defect for about 100 O, and a uniform background cancels any charge. Its O are matched to the perfect film's by the least movement, which also names any vacant site, and a distance from the defect is from the nearest of that site and its H. r²SCAN and LAK are meta-GGAs, and HSE06 is a screened hybrid. A quadrupole coupling, as NMR sees it, is C_Q = eQV_zz/h, where V_zz is the largest principal value in size of the electric field gradient at the nucleus, with the atoms at rest and no spin. η is that tensor's asymmetry, from 0 to 1, and near 1 the sign of C_Q means little. Q is 2.85783 for ²H, −25.58 for ¹⁷O, 772 for ¹¹⁵In, 107 for ⁷¹Ga and 122 for ⁶⁷Zn, in mb (Pyykkö, Mol. Phys. 116, 1328, 2018), the last good to 8%. The cores are frozen, so their polarisation is left out. The atoms described are any H, any hydroxyl's O, the nearest metal to any H on metal and, where electrons are trapped, the nearby metal or pair of metals whose spheres gain most s electrons in r²SCAN. Beside an H, those must also match the metals that hold the electrons in our DFT code. If that leaves no O or no metal, the most changed one is added, which is that within 4 Å whose 1s level the defect moves most, up or down. In, Ga and Zn count as bonded to O within 2.65, 2.35 and 2.5 Å, and to H within 2.45, 2.2 and 2.25, and H to O within 1.3.", "film's_making": "The film is modelled by 8 cubic, periodic and stoichiometric cells of 162 atoms, with no surface and no hydrogen of their own. A learned potential cooled each from a melt, at 30 K/ps from 1,900 to 700 K, at no pressure. Most compositions were cooled more slowly, but those like this one then tend to crystallise. r²SCAN relaxed the cells to zero pressure, though a cube keeps a shear stress of about 1 GPa, and aged them: it put a vacancy (neutral, and +2) or a proton at each O, or a hydride beside each metal atom, relaxed, undid that and relaxed again, and kept any form that was over 0.04 eV lower with no O–O or metal–metal bond. A wider search can still find lower ones. A sputtered or ALD film isn't made so, and its structure may differ.", "known_errors": "Against PySCF's r²SCAN with all electrons in 11 small molecules, the gradients at In, Ga and Zn were on average 10 to 12% too small with the usual potentials, and 2 to 4% with semicore ones, which free the next s and p shells. With either they were about 4% too small at O, and 3% too large at H. In four cells of amorphous InGaZnO₄, semicore potentials raised In's by 10%, Ga's by 9% and Zn's by 4%. No value here is corrected for that. In five defects' cells with the usual potentials, a cutoff of 600 eV or four k-points moved an element's in r²SCAN by under 1% on average. No larger cell was tried, and no second code has repeated a film.", "lab_check": "Against seven measured couplings of Zn, Ga and O in crystalline oxides and hydroxides, r²SCAN's median miss was 20%, which misses our bar of 15%, LAK's 20% and HSE06's 18%. r²SCAN's were 20 to 26% too small at three Ga, 43% at the one Zn, and up to 17% too large at three O. With semicore potentials, which we tried afterwards, its median miss was 18%. We found none at In or H, or in a film.", "series": "Quadrupole couplings: added H atoms in amorphous In–Ga–Zn oxide (In:Ga:Zn = 1:1:2)", "cell": {"name": "cell 3, site 87", "atoms_with_no_defect": "In18 Ga18 Zn36 O90", "side_Å": 12.61, "film's_density_g/cm³": 5.67}, "charge": "−1", "hydrogen_is": "a hydroxyl", "atoms_within_4_Å_of_the_defect_or_described_below,_by_their_numbers_in_this_cell,_xyz_in_Å": "H 162: 0.00 0.00 0.00; O 133: 0.85 -0.13 0.45; O 102: -1.04 1.78 0.97; O 87: -0.92 0.09 -2.09; Zn 64: 2.35 0.26 -0.89; In 4: 0.94 1.66 1.79; Zn 47: -2.51 0.12 -0.80; Zn 48: 1.19 -1.76 1.94; O 97: -2.77 -0.37 1.10; O 146: -0.16 -2.90 0.85; Zn 52: -1.71 -1.89 1.63; Zn 49: -1.49 2.74 -0.66; In 3: 1.08 -2.96 -0.76; Ga 32: 0.02 1.43 -2.97; O 140: 2.42 -1.65 -1.63; O 110: 1.84 1.39 -2.45; O 94: 2.68 2.06 0.34; O 93: -0.43 -1.50 3.12; Ga 34: -1.10 -1.53 -2.99; Ga 21: -2.68 1.46 1.96; O 86: -2.94 -1.63 -1.54; O 130: -0.35 3.05 -2.22; O 95: -0.37 -3.04 -2.27; O 157: -3.26 1.91 -1.05; In 15: 3.41 -0.23 2.31", "about_this_form": ["In r²SCAN this form's highest filled level lies over the conduction edge or within 0.3 eV of it, so in a larger cell the band may take its electrons.", "Its H is bonded as at charge +1, and metals nearby trap the two further electrons. Except in Ga-rich films with no In, such forms nearly always lie over their site's form at +1 in HSE06, even with the Fermi level at the conduction edge.", "The film doesn't go back once this defect is undone, so its changes include a lasting rearrangement."], "nuclei": [{"nucleus": "²H of atom 162", "is": "a hydroxyl's H", "neighbours_(and_how_many_O_each_metal_has)": "nearest O at 0.972 and 2.28 Å; its O has Zn at 2.05 Å (5 O), In at 2.24 Å (6 O), Zn at 2.24 Å (4 O)", "C_Q_MHz": {"r²SCAN": 0.287, "LAK": 0.288, "HSE06": 0.289}, "η": {"r²SCAN": 0.01, "LAK": 0.01, "HSE06": 0.01}}, {"nucleus": "¹⁷O of atom 133", "is": "a hydroxyl's O", "neighbours_(and_how_many_O_each_metal_has)": "Zn at 2.05 Å (5 O), In at 2.24 Å (6 O), Zn at 2.24 Å (4 O); H at 0.972 Å", "from_the_defect_Å": 0.97, "in_the_perfect_film": "Zn at 1.88 Å (4 O), In at 2.15 Å (6 O), In at 2.16 Å (5 O), Zn at 2.17 Å (5 O)", "moved_from_there_Å": 1.18, "in_the_perfect_film_in_r²SCAN": {"C_Q_MHz": -2.19, "η": 0.64}, "C_Q_MHz": {"r²SCAN": -5.83, "LAK": -6.15, "HSE06": -5.85}, "η": {"r²SCAN": 0.18, "LAK": 0.16, "HSE06": 0.21}}, {"nucleus": "¹¹⁵In of atom 15", "is": "a metal with a share of the trapped electrons", "neighbours": "O at 2.13, 2.15, 2.19 and 2.31 Å; nearest metal Zn at 2.72 Å", "from_the_defect_Å": 4.12, "in_the_perfect_film": "O at 2.08, 2.11, 2.12, 2.12 and 2.16 Å; nearest metal Ga at 2.94 Å", "moved_from_there_Å": 0.47, "s_electrons_gained_in_r²SCAN": 0.15, "in_the_perfect_film_in_r²SCAN": {"C_Q_MHz": 108, "η": 0.71}, "C_Q_MHz": {"r²SCAN": -291, "LAK": -307, "HSE06": -317}, "η": {"r²SCAN": 0.33, "LAK": 0.31, "HSE06": 0.33}}], "other_atoms_within_4_Å": {"columns": "the atom (and its neighbours), its distance from the defect in Å, C_Q in MHz in the perfect film in r²SCAN, the same here in r²SCAN, LAK and HSE06, and η here in r²SCAN", "rows": ["O 102 (InGaZn) 2.28 4.50 4.94 4.73 5.06 0.07", "O 87 (Ga2Zn) 2.28 5.01 4.70 4.34 4.95 0.45", "Zn 64 (5 O) 2.53 22.8 11.6 11.9 11.7 0.91", "In 4 (6 O) 2.62 -125 -62 -61 -65 0.69", "Zn 47 (4 O) 2.64 24.4 28.2 28.8 28.5 0.28", "Zn 48 (4 O) 2.88 -20.5 -14.6 -16.0 -16.1 0.66", "O 97 (GaZn3) 3.00 0.98 -1.01 -0.94 -1.03 0.74", "O 146 (InZn3) 3.02 -4.63 -5.03 -4.74 -5.30 0.54", "Zn 52 (4 O) 3.02 28.0 26.4 27.0 26.9 0.33", "Zn 49 (4 O) 3.18 -15.8 -15.8 -16.0 -16.4 0.98", "In 3 (4 O) 3.25 -149 -236 -235 -254 0.14", "Ga 32 (4 O) 3.30 9.8 8.5 8.7 9.0 0.56", "O 140 (InZn2) 3.35 3.96 -3.31 -3.18 -3.49 0.67", "O 110 (Ga2Zn) 3.37 4.64 4.95 4.60 5.16 0.49", "O 94 (In2GaZn) 3.40 3.90 3.27 -3.14 3.44 0.95", "O 93 (GaZn3) 3.49 3.28 2.58 2.50 2.70 0.71", "Ga 34 (5 O) 3.54 26.4 20.8 21.1 21.3 0.08", "Ga 21 (5 O) 3.63 -17.7 17.1 17.2 17.7 0.81", "O 86 (In2GaZn) 3.70 2.57 2.86 2.69 3.02 0.95", "O 130 (InGaZn) 3.79 -2.36 2.71 2.53 -2.87 0.96", "O 95 (InGaZn) 3.81 5.22 5.47 5.13 5.65 0.30", "O 157 (Zn4) 3.92 -2.43 2.31 2.23 2.34 0.81"]}, "run_times": ["r²SCAN ground state, with core levels and field gradients, in VASP, 2 runs (162 to 163 atoms): 491 to 623 s each on 16 vCPUs (Intel Xeon).", "LAK ground state, with core levels and field gradients, in VASP (163 atoms): 643 s on 16 vCPUs (Intel Xeon).", "HSE06 ground state, with core levels and field gradients, in VASP (163 atoms): 3,029 s on 16 vCPUs (Intel Xeon)."]}